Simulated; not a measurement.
{"formula": "Ca6Sb3As", "space_group": "P2_1/c", "property": "orbital make-up of the electronic states", "method": {"name": "r²SCAN+rVV10, with Löwdin's projections of the states", "program": "our DFT code", "known_error": "In our tests on 61 crystals, our DFT code and VASP agreed within 0.05 eV on a centre and 1 point on a share nine times in ten, but another choice of orbitals often changes a share by 10 to 60% of itself, and typically moves a centre by 0.1 eV, or by 0.3 for an early metal's d and 0.7 for a metal's p."}, "notes": ["Our DFT code projects the states on free atoms' orbitals, made orthogonal by Löwdin's method, and our own script averages over energy, so counts and shares are approximate.", "A shell's centre is the mean energy of the middle 80% of its filled states, over all its element's atoms, and its marks are the means around their 10% and 90% points. Its count includes its share of the bonds, so a formally empty shell has one too.", "Energies are from the valence-band top, and states are counted down to −17 eV. A shell may have gaps between its marks, so its centre is a mean and needn't be a level. Weight in a distant band can pull a mark far out, and the centre too.", "The shares of the highest filled and the lowest empty state are means over any states that are degenerate with them. Those within 0.3 eV can differ, since a flatter band nearby can outweigh that state.", "The rest of the states lies in shells that aren't named, such as most elements' outer s, or in no orbital, as between the atoms. Most metals' empty p shells aren't projected on, so their neighbours' counts and shares take in part of that weight.", "The empty d shell of Ca is projected on for the shares, and not for the counts.", "The d shell of Ca is wide enough to take in part of the neighbours' states, so its weight in the filled states can be too high.", "These states are calculated without spin–orbit coupling, which would split Sb 5p.", "The remaining notes are on the crystal's structure and ground state.", "The gap in r²SCAN+rVV10 is typically 20 to 30% too narrow, by our tests."], "values": {"filled_shells": {"Sb 5s": {"electrons_per_atom": 1.8, "centre_eV": -8.06, "lower_mark_eV": -8.4, "upper_mark_eV": -7.4}, "Sb 5p": {"electrons_per_atom": 5.0, "centre_eV": -1.13, "lower_mark_eV": -2.3, "upper_mark_eV": -0.3}, "As 4s": {"electrons_per_atom": 1.8, "centre_eV": -9.66, "lower_mark_eV": -9.7, "upper_mark_eV": -9.0}, "As 4p": {"electrons_per_atom": 5.0, "centre_eV": -1.5, "lower_mark_eV": -2.4, "upper_mark_eV": -0.6}}, "shares_within_0.3_eV_of_the_valence_band_top_percent": {"Sb 5p": 68, "Ca 3d": 24, "As 4p": 5, "the rest": 3}, "shares_within_0.3_eV_of_the_conduction_band_bottom_percent": {"Ca 3d": 70, "Sb 5p": 1, "Sb 5s": 1, "the rest": 27}, "shares_of_the_highest_filled_state_percent": {"Sb 5p": 66, "Ca 3d": 25, "As 4p": 7, "the rest": 2}, "shares_of_the_lowest_empty_state_percent": {"Ca 3d": 63, "Sb 5p": 1, "Sb 5s": 1, "the rest": 35}}, "structure": {"cell": {"a": 7.615, "b": 8.109, "c": 13.138, "beta": 124.8}, "sites": [["Ca", "4e", 0.1299, 0.1819, 0.4367], ["Ca", "4e", 0.2421, 0.701, 0.4237], ["Ca", "4e", 0.4003, 0.073, 0.2574], ["Sb", "2a", 0, 0, 0], ["Sb", "4e", 0.2222, 0.0742, 0.7461], ["As", "2d", 0.5, 0, 0.5]], "relaxed_in": "r²SCAN+rVV10", "starting_structure": "a calculated one from the Alexandria database"}, "ground_state": {"method": "r²SCAN+rVV10", "program": "our DFT code", "energy_above_hull_meV_per_atom": 73, "magnetic_order": "none"}, "run_times": {"this_property": ["Our DFT code, r²SCAN+rVV10 single point with density of states, 2 runs (20 atoms, 36 k-points, 336-point k-mesh for the density of states): 71 to 83 s each on 16 vCPUs (AMD EPYC).", "Of these, the runs added for the analysis of the shells (methods run: r²SCAN+rVV10) used 19 vCPU-minutes.", "Of these, the runs added for the analysis of the band edges (methods run: r²SCAN+rVV10) used 22 vCPU-minutes.", "A calculation may also rest on runs that weren't added for it."]}}